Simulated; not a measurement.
{"formula": "PbBiO(PO4)", "space_group": "P-1", "property": "effective masses", "method": {"name": "r²SCAN without spin–orbit coupling or phonons, as the bare bands' conductivity masses, averaged over each edge's carriers at 300 K", "program": "The DFT code and BoltzTraP2 26.3.1"}, "notes": ["A carrier's mass is the harmonic mean over directions.", "The distance to the next band is the least at one k-point, among the states within 0.1 eV of the edge.", "Spin–orbit coupling on its heavy atoms can change the masses markedly.", "Coordinates of k are in the reciprocal axes of the conventional cell.", "The remaining notes are on the crystal's structure and ground state.", "With spin–orbit coupling a gap in r²SCAN is usually too narrow, so it needn't be nearer the real one than the gap without."], "caution": "Some of these results are doubtful; see the notes after them.", "structure": {"cell": {"a": 5.894, "b": 6.939, "c": 6.992, "alpha": 106.97, "beta": 108.67, "gamma": 102.01}, "sites": [["Pb", "2i", 0.1634, 0.1181, 0.3257], ["Bi", "2i", 0.3863, 0.7293, 0.9464], ["P", "2i", 0.186, 0.6581, 0.3615], ["O", "2i", 0.0211, 0.2384, 0.6394], ["O", "2i", 0.0619, 0.42, 0.2024], ["O", "2i", 0.2604, 0.9941, 0.9619], ["O", "2i", 0.3414, 0.6695, 0.5912], ["O", "2i", 0.3737, 0.781, 0.2907]], "relaxed_in": "r²SCAN", "starting_structure": "a calculated one from the Materials Project"}, "values": {"electron_mass_mₑ": 0.73, "electron_masses_by_direction_mₑ": {"at 14° from [10−1]": 0.49, "at 4° from [101]": 0.59, "at 13° from the normal to the ac plane": 2.5}, "electron_density_of_states_mass_mₑ": 0.91, "effective_density_of_conduction_states_at_300_K_per_cm3": 2.2e+19, "conduction_bottom_at": "zone-boundary point k = (0, 0.5, −0.5)", "distance_to_the_next_conduction_band_eV": 0.39, "hole_mass_mₑ": 3.4, "hole_masses_by_direction_mₑ": {"at 19° from [1−1−1]": 1.8, "at 19° from c": 4.4, "at 22° from [111]": 8.5}, "hole_density_of_states_mass_mₑ": 5.4, "effective_density_of_valence_states_at_300_K_per_cm3": 3.1e+20, "valence_top_at": "near k = (0.54, −0.35, 0.11)", "distance_to_the_next_valence_band_eV": 0.02}, "ground_state": {"method": "r²SCAN", "program": "dft", "energy_above_hull_meV_per_atom": 0, "magnetic_order": "none"}, "notes_on_the_results": {"notes": ["The remaining notes are on the crystal's structure and ground state.", "Without spin–orbit coupling, a wide gap in r²SCAN of an oxide of Bi is typically within about 10% of the measured edge of absorption."], "on_the_method": {"known_error": "We have no test on bands as narrow as its holes', whose masses depend strongly on the functional, and whose real carriers often hop as small polarons."}}, "run_times": {"this_property": ["r²SCAN single point with band energies, 5 runs (16 atoms, 48 k-points): from 11 s (bands at 122 k-points) to 20 s (bands at 320 k-points) on 16 vCPUs (AMD EPYC), summing to 79 s.", "r²SCAN single point with band energies (16 atoms, 48 k-points, bands at 1 k-point): 29 s on 4 vCPUs (Intel Xeon).", "BoltzTraP2, band interpolation and Boltzmann transport (16 atoms, 5 bands, 638 irreducible k-points): 13 s on 4 vCPUs (AMD EPYC).", "Together these used 24 vCPU-minutes."]}}